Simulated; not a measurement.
{"material": "Sc₂Pt on 3C-SiC(001)", "family": "contacts to silicon carbide", "design": {"semiconductor": "3C-SiC", "face": "(001)", "contact": "Sc2Pt"}, "name": "Sc₂Pt on 3C-SiC(001)", "semiconductor": "3C-SiC", "semiconductor_face": "(001)", "contact": "Sc2Pt", "contact_structure": "relaxed from COD 2106085", "contact_space_group": "Pnma", "spin": "none, so any magnetic order is left out", "terminating_element": null, "segregated_element": null, "method": "Periodic cells of alternating semiconductor and contact, each with two interfaces and its own orientation of the contact, which takes the strain. The learned potential PET-MAD chose each cell's endings and arrangement. Our DFT code then relaxed all but the semiconductor's middle in r²SCAN (PAW, 480 eV). A barrier joins r²SCAN's Fermi level to the bulk's HSE06 band edges through the electrostatic potential in that middle, with spin–orbit coupling in the valence edge. It and the interface energy are means of the cell's two interfaces. The interface energy is against the bulk semiconductor and the strained contact, whose strain energy is the learned potential's, at the chemical potentials given, which are in the middle of any range that is left free, and against the pure element for any added atoms. That with no reservoir has each cell at the potentials that favour it least, of those that the two crystals allow. A relaxation has settled once its forces are under 0.12 eV/Å and the next step promises under 0.03 eV, or once they are under 0.35 eV/Å and two steps have gained under 0.03 eV.", "check_against_measurements": {"summary": "This method failed its comparison with measurements on such contacts. Against 8 published barriers of cleanly laid or reacted contacts on bare 6H-SiC, it was 0.39 eV off (root mean square), and 0.18 eV too high on average. Seven more, on oxygen-covered 3C-SiC, were 0.71 eV too low. Over all 15, the difference between two contacts was 0.51 eV off, which is worse than the 0.41 eV of predicting none, and had the right sign in only 12 of 23 pairs that differ by 0.2 eV or more. Most compounds, and interface energies, are unchecked. The calculated gaps are 0.11 to 0.14 eV under the measured ones in Hara's thesis (Kyoto University). So these values are this method's, and aren't known to be a real contact's.", "properties": {}}, "notes": ["every interface is clean and at 0 K; the search lets the outer 3 to 4 Å of each crystal mix, which for a reactive metal can take up most or all of the contact, as that may be only 11 Å thick", "the search is short and can miss the lowest arrangement, and the barriers have no image lowering or band bending", "the k-mesh is shifted to leave out the zone's centre, so states at a band's very edge aren't sampled; a negative barrier means that the Fermi level lies in the band, and its size is rough", "VASP supplied the band edges' small steps from the k-mesh to the true extrema, and the spin–orbit shift"], "caution": "Some of these results are doubtful; see the notes after them.", "electron_barrier_eV": 0.26, "hole_barrier_eV": 1.96, "hse06_band_gap_eV": 2.22, "interface_energy_J_per_m2": 1.41, "interface_energy_with_no_reservoir_J_per_m2": 1.74, "values_are": "means over the cells", "cells_without_a_result": 0, "barrier_standard_error_eV": 0.16, "barrier_standard_error_is": "from the 0.27 eV by which such a contact's cells usually scatter", "chemical_potentials_against_the_elements_eV": {"Si": -0.36, "C": -0.36, "Sc": -0.81, "Pt": -1.61}, "cells": [{"contact_face": "(011)", "contact_strains_percent": [-1.4, -6.8], "area_angstrom2": 56.9, "formula": "C54Pt14Sc28Si60", "electron_barrier_eV": 0.08, "hole_barrier_eV": 2.14, "interface_energy_J_per_m2": 1.39, "rough_electron_barriers_at_the_semiconductors_upper_and_lower_faces_from_the_field_in_its_middle_eV": [-0.06, 0.21], "k_mesh": [4, 4, 1], "largest_force_eV_per_angstrom": 0.072, "relaxation_settled": true, "thickest_mixed_layer_angstrom": 0.0, "contact_atoms": 42, "contact_atoms_over_3.6_angstrom_from_the_semiconductors": 28, "structure_from_the_learned_potential": {"lattice_angstrom": [[6.157, 0.0, 0.0], [0.0, 9.236, 0.0], [-1.28, 0.415, 35.667]], "species": ["Pt", "Sc", "Sc", "Pt", "Sc", "Sc", "Sc", "Sc", "Pt", "Sc", "Si", "Si", "Si", "Si", "Si", "Si", "C", "C", "C", "C", "C", "C", "Si", "Si", "Si", "Si", "Si", "Si", "C", "C", "C", "C", "C", "C", "Si", "Si", "Si", "Si", "Si", "Si", "C", "C", "C", "C", "C", "C", "Si", "Si", "Si", "Si", "Si", "Si", "C", "C", "C", "C", "C", "C", "Si", "Si", "Si", "Si", "Si", "Si", "C", "C", "C", "C", "C", "C", "Si", "Si", "Si", "Si", "Si", "Si", "C", "C", "C", "C", "C", "C", "Si", "Si", "Si", "Si", "Si", "Si", "C", "C", "C", "C", "C", "C", "Si", "Si", "Si", "Si", "Si", "Si", "C", "C", "C", "C", "C", "C", "Si", "Si", "Si", "Si", "Si", "Si", "C", "C", "C", "C", "C", "C", "Si", "Si", "Si", "Si", "Si", "Si", "Sc", "Sc", "Sc", "Sc", "Pt", "Sc", "Pt", "Pt", "Sc", "Sc", "Pt", "Pt", "Sc", "Sc", "Sc", "Sc", "Sc", "Sc", "Pt", "Pt", "Pt", "Pt", "Sc", "Sc", "Sc", "Sc", "Sc", "Sc", "Sc", "Sc", "Pt", "Pt"], "cartesian_positions_angstrom": [[4.246, 4.789, -14.303], [1.265, 4.716, -14.421], [1.957, 0.303, -14.428], [4.579, 0.152, -14.164], [6.082, 7.417, -12.984], [-0.021, 1.948, -12.742], [3.14, 3.071, -12.353], [3.096, 6.205, -12.157], [6.105, 4.63, -12.112], [3.174, 0.025, -11.591], [1.24, 7.641, -10.398], [4.938, 7.619, -10.369], [1.275, 1.625, -10.342], [1.515, 4.602, -10.344], [4.916, 1.64, -10.321], [4.592, 4.599, -10.293], [1.558, 9.239, -9.348], [4.615, 9.238, -9.344], [1.534, 6.144, -9.258], [4.613, 6.145, -9.228], [1.531, 3.105, -9.211], [4.617, 3.099, -9.182], [3.084, 9.235, -8.222], [0.007, 9.24, -8.209], [3.07, 6.168, -8.169], [6.16, 6.139, -8.146], [3.071, 3.08, -8.142], [6.16, 3.106, -8.114], [0.002, 7.708, -7.106], [3.076, 7.715, -7.107], [3.076, 1.519, -7.1], [0.002, 1.528, -7.093], [3.075, 4.63, -7.074], [0.002, 4.63, -7.042], [4.617, 7.705, -6.0], [1.54, 7.706, -5.997], [4.615, 1.53, -5.995], [1.541, 1.529, -5.992], [4.611, 4.625, -5.975], [1.546, 4.624, -5.971], [1.541, 3.073, -4.904], [1.541, 6.168, -4.902], [1.539, -0.0, -4.902], [4.616, 3.074, -4.906], [4.616, 6.168, -4.904], [4.617, -0.001, -4.905], [3.079, 0.0, -3.81], [3.079, 3.079, -3.81], [3.079, 6.157, -3.81], [6.157, 0.0, -3.81], [6.157, 3.079, -3.81], [6.157, 6.157, -3.81], [3.079, 1.539, -2.721], [3.079, 4.618, -2.721], [3.079, 7.696, -2.721], [6.157, 1.539, -2.721], [6.157, 4.618, -2.721], [6.157, 7.696, -2.721], [4.618, 7.696, -1.633], [4.618, 1.539, -1.633], [4.618, 4.618, -1.633], [1.539, 7.696, -1.633], [1.539, 1.539, -1.633], [1.539, 4.618, -1.633], [4.618, 0.0, -0.544], [4.618, 3.079, -0.544], [4.618, 6.157, -0.544], [1.539, 0.0, -0.544], [1.539, 3.079, -0.544], [1.539, 6.157, -0.544], [0.0, 6.157, 0.544], [0.0, 0.0, 0.544], [0.0, 3.079, 0.544], [3.079, 6.157, 0.544], [3.079, 0.0, 0.544], [3.079, 3.079, 0.544], [0.0, 7.696, 1.633], [0.0, 1.539, 1.633], [0.0, 4.618, 1.633], [3.079, 7.696, 1.633], [3.079, 1.539, 1.633], [3.079, 4.618, 1.633], [1.539, 4.618, 2.721], [1.539, 7.696, 2.721], [1.539, 1.539, 2.721], [4.618, 4.618, 2.721], [4.618, 7.696, 2.721], [4.618, 1.539, 2.721], [1.539, 6.157, 3.81], [1.539, 0.0, 3.81], [1.539, 3.079, 3.81], [4.618, 6.157, 3.81], [4.618, 0.0, 3.81], [4.618, 3.079, 3.81], [3.079, 3.076, 4.899], [3.082, 6.146, 4.892], [3.079, 0.007, 4.89], [6.157, 3.077, 4.896], [6.155, 6.145, 4.888], [6.158, 0.007, 4.886], [6.157, 7.694, 5.954], [3.081, 7.694, 5.962], [6.154, 4.604, 6.011], [6.155, 1.547, 6.008], [3.08, 1.547, 6.016], [3.083, 4.605, 6.018], [1.534, 7.687, 7.018], [4.626, 7.697, 7.022], [1.536, 4.618, 7.089], [1.536, 1.54, 7.095], [4.621, 1.536, 7.096], [4.622, 4.601, 7.107], [1.528, 9.217, 8.121], [4.631, 6.162, 8.124], [1.535, 6.162, 8.148], [4.622, -0.006, 8.151], [1.532, 3.093, 8.21], [4.622, 3.054, 8.26], [3.102, 6.519, 9.132], [3.056, 8.886, 9.14], [6.145, 6.507, 9.166], [0.015, 8.905, 9.169], [3.044, 3.041, 9.328], [0.03, 3.039, 9.349], [4.574, 1.248, 10.579], [1.581, 4.963, 10.581], [4.607, 4.953, 10.748], [1.558, 1.057, 10.932], [-0.013, 7.688, 11.331], [3.284, 7.674, 11.72], [3.016, 3.092, 11.887], [6.172, 3.066, 11.978], [0.396, 5.631, 13.209], [5.667, 0.454, 13.229], [3.044, 5.541, 13.311], [3.099, 0.669, 13.321], [1.639, 8.054, 14.497], [4.54, 3.396, 14.149], [1.496, 2.643, 14.383], [4.556, 7.267, 14.836], [3.663, 0.734, 15.967], [2.458, 5.299, 15.914], [0.153, 0.678, 15.885], [5.967, 5.347, 15.941], [2.935, 3.031, 17.26], [3.088, 7.643, 17.351], [5.563, 2.995, 17.164], [0.451, 7.582, 17.359], [1.554, 1.033, 18.289], [4.479, 5.663, 18.501], [1.462, 4.814, 18.736], [4.595, 0.264, 18.996], [3.432, 2.931, 20.111], [2.449, 7.514, 20.209], [-0.016, 2.829, 19.797], [5.975, 7.536, 20.038]]}, "structure_relaxed_in_r2scan": {"lattice_angstrom": [[6.157, 0.0, 0.0], [0.0, 9.236, 0.0], [-1.29, 0.414, 35.779]], "species": ["Pt", "Sc", "Sc", "Pt", "Sc", "Sc", "Sc", "Sc", "Pt", "Sc", "Si", "Si", "Si", "Si", "Si", "Si", "C", "C", "C", "C", "C", "C", "Si", "Si", "Si", "Si", "Si", "Si", "C", "C", "C", "C", "C", "C", "Si", "Si", "Si", "Si", "Si", "Si", "C", "C", "C", "C", "C", "C", "Si", "Si", "Si", "Si", "Si", "Si", "C", "C", "C", "C", "C", "C", "Si", "Si", "Si", "Si", "Si", "Si", "C", "C", "C", "C", "C", "C", "Si", "Si", "Si", "Si", "Si", "Si", "C", "C", "C", "C", "C", "C", "Si", "Si", "Si", "Si", "Si", "Si", "C", "C", "C", "C", "C", "C", "Si", "Si", "Si", "Si", "Si", "Si", "C", "C", "C", "C", "C", "C", "Si", "Si", "Si", "Si", "Si", "Si", "C", "C", "C", "C", "C", "C", "Si", "Si", "Si", "Si", "Si", "Si", "Sc", "Sc", "Sc", "Sc", "Pt", "Sc", "Pt", "Pt", "Sc", "Sc", "Pt", "Pt", "Sc", "Sc", "Sc", "Sc", "Sc", "Sc", "Pt", "Pt", "Pt", "Pt", "Sc", "Sc", "Sc", "Sc", "Sc", "Sc", "Sc", "Sc", "Pt", "Pt"], "cartesian_positions_angstrom": [[4.246, 4.746, -14.374], [1.056, 4.727, -14.458], [1.978, 0.25, -14.464], [4.616, 0.141, -14.12], [6.105, 7.437, -12.979], [0.001, 1.936, -12.754], [3.195, 3.037, -12.446], [3.146, 6.186, -12.287], [6.072, 4.639, -12.094], [3.206, 0.013, -11.594], [1.28, 7.612, -10.417], [4.922, 7.576, -10.385], [1.323, 1.646, -10.367], [1.541, 4.595, -10.382], [4.892, 1.672, -10.344], [4.539, 4.594, -10.31], [1.561, 9.236, -9.37], [4.616, 9.235, -9.375], [1.535, 6.13, -9.252], [4.615, 6.129, -9.214], [1.534, 3.109, -9.206], [4.616, 3.103, -9.174], [3.083, 9.234, -8.232], [0.008, 9.236, -8.234], [3.068, 6.165, -8.164], [6.162, 6.126, -8.145], [3.069, 3.075, -8.136], [6.162, 3.11, -8.116], [0.002, 7.707, -7.111], [3.076, 7.716, -7.101], [3.076, 1.514, -7.093], [0.002, 1.523, -7.098], [3.075, 4.625, -7.062], [0.004, 4.625, -7.028], [4.617, 7.706, -6.005], [1.54, 7.708, -6.002], [4.617, 1.527, -5.999], [1.54, 1.524, -5.996], [4.611, 4.622, -5.974], [1.546, 4.622, -5.968], [1.541, 3.07, -4.9], [1.541, 6.169, -4.899], [1.538, -0.002, -4.899], [4.616, 3.072, -4.902], [4.616, 6.167, -4.901], [4.619, -0.002, -4.902], [3.079, 0.0, -3.81], [3.079, 3.079, -3.81], [3.079, 6.157, -3.81], [6.157, 0.0, -3.81], [6.157, 3.079, -3.81], [6.157, 6.157, -3.81], [3.079, 1.539, -2.721], [3.079, 4.618, -2.721], [3.079, 7.696, -2.721], [6.157, 1.539, -2.721], [6.157, 4.618, -2.721], [6.157, 7.696, -2.721], [4.618, 7.696, -1.633], [4.618, 1.539, -1.633], [4.618, 4.618, -1.633], [1.539, 7.696, -1.633], [1.539, 1.539, -1.633], [1.539, 4.618, -1.633], [4.618, 0.0, -0.544], [4.618, 3.079, -0.544], [4.618, 6.157, -0.544], [1.539, 0.0, -0.544], [1.539, 3.079, -0.544], [1.539, 6.157, -0.544], [0.0, 6.157, 0.544], [0.0, 0.0, 0.544], [0.0, 3.079, 0.544], [3.079, 6.157, 0.544], [3.079, 0.0, 0.544], [3.079, 3.079, 0.544], [0.0, 7.696, 1.633], [0.0, 1.539, 1.633], [0.0, 4.618, 1.633], [3.079, 7.696, 1.633], [3.079, 1.539, 1.633], [3.079, 4.618, 1.633], [1.539, 4.618, 2.721], [1.539, 7.696, 2.721], [1.539, 1.539, 2.721], [4.618, 4.618, 2.721], [4.618, 7.696, 2.721], [4.618, 1.539, 2.721], [1.539, 6.157, 3.81], [1.539, 0.0, 3.81], [1.539, 3.079, 3.81], [4.618, 6.157, 3.81], [4.618, 0.0, 3.81], [4.618, 3.079, 3.81], [3.078, 3.079, 4.904], [3.081, 6.148, 4.895], [3.076, 0.009, 4.893], [6.157, 3.079, 4.902], [6.154, 6.148, 4.893], [6.159, 0.009, 4.892], [6.157, 7.697, 5.956], [3.078, 7.697, 5.957], [6.155, 4.611, 6.005], [6.155, 1.546, 6.001], [3.079, 1.546, 6.005], [3.08, 4.61, 6.009], [1.537, 7.687, 7.027], [4.619, 7.709, 7.023], [1.536, 4.622, 7.099], [1.536, 1.537, 7.097], [4.618, 1.537, 7.1], [4.62, 4.614, 7.108], [1.533, 9.208, 8.107], [4.622, 6.185, 8.105], [1.538, 6.171, 8.162], [4.618, -0.009, 8.155], [1.531, 3.089, 8.206], [4.619, 3.063, 8.236], [3.116, 6.507, 9.182], [3.047, 8.92, 9.188], [6.123, 6.452, 9.205], [0.024, 8.979, 9.214], [3.052, 3.045, 9.337], [0.018, 3.032, 9.345], [4.574, 1.262, 10.686], [1.561, 4.97, 10.642], [4.613, 4.953, 10.89], [1.549, 1.069, 11.036], [0.013, 7.693, 11.324], [3.217, 7.686, 11.778], [3.002, 3.121, 12.04], [6.173, 3.078, 12.077], [0.424, 5.704, 13.279], [5.7, 0.395, 13.299], [3.046, 5.574, 13.405], [3.157, 0.691, 13.392], [1.712, 8.091, 14.635], [4.581, 3.424, 14.241], [1.493, 2.642, 14.467], [4.559, 7.272, 14.934], [3.723, 0.766, 16.045], [2.409, 5.302, 15.992], [0.194, 0.718, 15.962], [5.933, 5.329, 16.016], [2.904, 3.031, 17.333], [3.066, 7.652, 17.394], [5.553, 2.985, 17.281], [0.448, 7.575, 17.443], [1.575, 1.012, 18.37], [4.428, 5.671, 18.522], [1.449, 4.812, 18.879], [4.61, 0.248, 19.098], [3.436, 2.876, 20.182], [2.486, 7.516, 20.298], [0.008, 2.804, 19.902], [5.982, 7.524, 20.125]]}}, {"contact_face": "(001)", "contact_strains_percent": [2.7, -6.8], "area_angstrom2": 56.9, "formula": "C60Pt13Sc26Si66", "electron_barrier_eV": 0.3, "hole_barrier_eV": 1.92, "interface_energy_J_per_m2": 1.32, "rough_electron_barriers_at_the_semiconductors_upper_and_lower_faces_from_the_field_in_its_middle_eV": [0.07, 0.54], "k_mesh": [4, 4, 1], "largest_force_eV_per_angstrom": 0.057, "relaxation_settled": true, "thickest_mixed_layer_angstrom": 0.0, "contact_atoms": 39, "contact_atoms_over_3.6_angstrom_from_the_semiconductors": 24, "structure_from_the_learned_potential": {"lattice_angstrom": [[6.157, 0.0, 0.0], [0.0, 9.236, 0.0], [-0.087, 1.536, 36.873]], "species": ["Sc", "Sc", "Pt", "Pt", "Sc", "Sc", "Sc", "Sc", "Pt", "Pt", "Sc", "Pt", "Sc", "Si", "Si", "Si", "Si", "Si", "Si", "C", "C", "C", "C", "C", "C", "Si", "Si", "Si", "Si", "Si", "Si", "C", "C", "C", "C", "C", "C", "Si", "Si", "Si", "Si", "Si", "Si", "C", "C", "C", "C", "C", "C", "Si", "Si", "Si", "Si", "Si", "Si", "C", "C", "C", "C", "C", "C", "Si", "Si", "Si", "Si", "Si", "Si", "C", "C", "C", "C", "C", "C", "Si", "Si", "Si", "Si", "Si", "Si", "C", "C", "C", "C", "C", "C", "Si", "Si", "Si", "Si", "Si", "Si", "C", "C", "C", "C", "C", "C", "Si", "Si", "Si", "Si", "Si", "Si", "C", "C", "C", "C", "C", "C", "Si", "Si", "Si", "Si", "Si", "Si", "C", "C", "C", "C", "C", "C", "Si", "Si", "Si", "Si", "Si", "Si", "C", "C", "C", "C", "C", "C", "Si", "Si", "Si", "Si", "Si", "Si", "Sc", "Sc", "Sc", "Sc", "Pt", "Sc", "Pt", "Sc", "Sc", "Sc", "Pt", "Pt", "Sc", "Sc", "Sc", "Sc", "Pt", "Pt", "Sc", "Sc", "Sc", "Sc", "Pt", "Pt", "Sc", "Sc"], "cartesian_positions_angstrom": [[6.008, 2.324, -15.237], [6.004, 6.916, -15.237], [4.49, 4.62, -14.696], [4.533, 9.238, -14.515], [1.919, 4.625, -14.548], [1.85, 9.238, -14.307], [3.869, 2.185, -12.907], [3.868, 7.052, -12.905], [1.246, 2.208, -12.871], [1.246, 7.032, -12.873], [6.03, 4.614, -12.572], [3.039, 4.621, -12.016], [6.06, 9.238, -11.744], [1.888, 1.662, -10.461], [1.887, 7.582, -10.46], [4.339, 1.609, -10.298], [4.336, 7.635, -10.296], [1.405, 4.622, -10.281], [4.699, 4.622, -10.256], [1.522, 9.241, -9.441], [4.62, 9.241, -9.304], [1.548, 3.079, -9.232], [1.547, 6.165, -9.232], [4.615, 6.149, -9.174], [4.615, 3.095, -9.175], [0.015, 0.004, -8.243], [3.051, 9.24, -8.227], [0.015, 3.064, -8.151], [0.014, 6.179, -8.15], [3.067, 6.145, -8.126], [3.068, 3.099, -8.126], [0.01, 1.513, -7.099], [0.011, 7.729, -7.098], [3.064, 1.525, -7.096], [3.065, 7.719, -7.096], [0.012, 4.621, -7.074], [3.073, 4.621, -7.039], [4.617, 1.525, -6.005], [4.618, 7.715, -6.006], [1.538, 7.711, -5.989], [1.536, 1.528, -5.989], [4.626, 4.62, -5.982], [1.536, 4.62, -5.97], [1.537, 3.073, -4.898], [1.537, 6.166, -4.898], [1.538, 0.002, -4.893], [4.62, 3.071, -4.908], [4.62, 6.169, -4.908], [4.617, 0.002, -4.902], [3.079, 0.0, -3.81], [3.079, 3.079, -3.81], [3.079, 6.157, -3.81], [6.157, 0.0, -3.81], [6.157, 3.079, -3.81], [6.157, 6.157, -3.81], [3.079, 1.539, -2.721], [3.079, 4.618, -2.721], [3.079, 7.696, -2.721], [6.157, 1.539, -2.721], [6.157, 4.618, -2.721], [6.157, 7.696, -2.721], [4.618, 7.696, -1.633], [4.618, 1.539, -1.633], [4.618, 4.618, -1.633], [1.539, 7.696, -1.633], [1.539, 1.539, -1.633], [1.539, 4.618, -1.633], [4.618, 0.0, -0.544], [4.618, 3.079, -0.544], [4.618, 6.157, -0.544], [1.539, 0.0, -0.544], [1.539, 3.079, -0.544], [1.539, 6.157, -0.544], [0.0, 6.157, 0.544], [0.0, 0.0, 0.544], [0.0, 3.079, 0.544], [3.079, 6.157, 0.544], [3.079, 0.0, 0.544], [3.079, 3.079, 0.544], [0.0, 7.696, 1.633], [0.0, 1.539, 1.633], [0.0, 4.618, 1.633], [3.079, 7.696, 1.633], [3.079, 1.539, 1.633], [3.079, 4.618, 1.633], [1.539, 4.618, 2.721], [1.539, 7.696, 2.721], [1.539, 1.539, 2.721], [4.618, 4.618, 2.721], [4.618, 7.696, 2.721], [4.618, 1.539, 2.721], [1.539, 6.157, 3.81], [1.539, 0.0, 3.81], [1.539, 3.079, 3.81], [4.618, 6.157, 3.81], [4.618, 0.0, 3.81], [4.618, 3.079, 3.81], [3.079, 3.071, 4.89], [3.079, 6.156, 4.895], [3.079, 0.003, 4.89], [6.158, 3.072, 4.897], [6.158, 6.155, 4.904], [6.158, 0.003, 4.897], [3.079, 7.707, 5.981], [3.079, 4.604, 5.98], [3.079, 1.536, 5.99], [6.157, 7.707, 5.998], [6.157, 4.603, 5.998], [6.158, 1.537, 6.002], [4.608, 7.71, 7.068], [4.607, 4.596, 7.068], [1.551, 7.708, 7.069], [1.551, 4.597, 7.069], [4.612, 1.536, 7.08], [1.547, 1.535, 7.082], [4.601, 6.153, 8.124], [1.556, 6.152, 8.126], [4.605, 3.057, 8.199], [4.605, 0.013, 8.199], [1.555, 0.01, 8.2], [1.554, 3.059, 8.201], [6.155, 6.151, 9.152], [3.082, 6.151, 9.218], [6.158, 3.068, 9.261], [6.159, -0.002, 9.26], [3.08, 0.016, 9.311], [3.079, 3.05, 9.311], [6.155, 7.665, 10.258], [6.154, 4.637, 10.26], [0.002, 1.532, 10.342], [3.076, 4.612, 10.346], [3.077, 7.69, 10.348], [3.078, 1.533, 10.549], [4.664, 4.974, 11.32], [1.484, 7.318, 11.319], [1.485, 4.984, 11.319], [4.668, 7.331, 11.321], [4.756, 1.531, 11.564], [1.382, 1.531, 11.61], [3.072, 3.358, 12.522], [3.072, 8.945, 12.523], [6.135, 3.645, 13.243], [6.133, 8.66, 13.25], [4.61, 6.149, 13.565], [1.93, 6.154, 13.906], [4.539, 1.537, 14.104], [1.831, 1.536, 14.51], [3.95, 3.969, 15.504], [3.952, 8.341, 15.508], [1.325, 3.928, 15.647], [1.327, 8.377, 15.643], [5.95, 6.152, 16.143], [5.784, 1.54, 16.47], [2.751, 6.157, 17.402], [2.758, 1.541, 17.528], [4.246, 3.824, 18.216], [4.244, 8.489, 18.215], [0.707, 3.854, 18.314], [0.705, 8.458, 18.309], [4.944, 6.156, 19.56], [4.918, 1.539, 19.676], [1.419, 6.156, 19.677], [1.348, 1.538, 19.823], [2.887, 3.79, 20.555], [2.885, 8.527, 20.553]]}, "structure_relaxed_in_r2scan": {"lattice_angstrom": [[6.157, 0.0, 0.0], [0.0, 9.236, 0.0], [-0.047, 1.535, 36.96]], "species": ["Sc", "Sc", "Pt", "Pt", "Sc", "Sc", "Sc", "Sc", "Pt", "Pt", "Sc", "Pt", "Sc", "Si", "Si", "Si", "Si", "Si", "Si", "C", "C", "C", "C", "C", "C", "Si", "Si", "Si", "Si", "Si", "Si", "C", "C", "C", "C", "C", "C", "Si", "Si", "Si", "Si", "Si", "Si", "C", "C", "C", "C", "C", "C", "Si", "Si", "Si", "Si", "Si", "Si", "C", "C", "C", "C", "C", "C", "Si", "Si", "Si", "Si", "Si", "Si", "C", "C", "C", "C", "C", "C", "Si", "Si", "Si", "Si", "Si", "Si", "C", "C", "C", "C", "C", "C", "Si", "Si", "Si", "Si", "Si", "Si", "C", "C", "C", "C", "C", "C", "Si", "Si", "Si", "Si", "Si", "Si", "C", "C", "C", "C", "C", "C", "Si", "Si", "Si", "Si", "Si", "Si", "C", "C", "C", "C", "C", "C", "Si", "Si", "Si", "Si", "Si", "Si", "C", "C", "C", "C", "C", "C", "Si", "Si", "Si", "Si", "Si", "Si", "Sc", "Sc", "Sc", "Sc", "Pt", "Sc", "Pt", "Sc", "Sc", "Sc", "Pt", "Pt", "Sc", "Sc", "Sc", "Sc", "Pt", "Pt", "Sc", "Sc", "Sc", "Sc", "Pt", "Pt", "Sc", "Sc"], "cartesian_positions_angstrom": [[6.002, 2.313, -15.252], [6.001, 6.927, -15.252], [4.532, 4.62, -14.697], [4.516, 9.238, -14.557], [1.953, 4.62, -14.531], [1.86, 9.238, -14.293], [3.882, 2.213, -12.96], [3.882, 7.026, -12.96], [1.27, 2.192, -12.83], [1.27, 7.046, -12.83], [6.054, 4.618, -12.564], [3.083, 4.619, -12.014], [6.032, 9.237, -11.764], [1.868, 1.651, -10.441], [1.868, 7.586, -10.441], [4.329, 1.619, -10.315], [4.329, 7.618, -10.315], [1.416, 4.618, -10.281], [4.739, 4.618, -10.247], [1.524, 9.236, -9.432], [4.619, 9.236, -9.322], [1.547, 3.077, -9.227], [1.547, 6.159, -9.227], [4.619, 6.15, -9.18], [4.619, 3.087, -9.18], [0.013, 0.001, -8.247], [3.059, 9.236, -8.227], [0.014, 3.057, -8.15], [0.014, 6.18, -8.15], [3.072, 6.138, -8.129], [3.072, 3.099, -8.129], [0.008, 1.509, -7.094], [0.008, 7.727, -7.094], [3.069, 1.523, -7.095], [3.069, 7.714, -7.095], [0.011, 4.618, -7.072], [3.074, 4.618, -7.033], [4.618, 1.523, -6.004], [4.618, 7.713, -6.004], [1.538, 7.711, -5.992], [1.538, 1.526, -5.992], [4.628, 4.618, -5.981], [1.533, 4.618, -5.97], [1.537, 3.07, -4.897], [1.537, 6.166, -4.897], [1.54, 0.0, -4.892], [4.62, 3.07, -4.905], [4.62, 6.166, -4.905], [4.617, 0.0, -4.898], [3.079, 0.0, -3.81], [3.079, 3.079, -3.81], [3.079, 6.157, -3.81], [6.157, 0.0, -3.81], [6.157, 3.079, -3.81], [6.157, 6.157, -3.81], [3.079, 1.539, -2.721], [3.079, 4.618, -2.721], [3.079, 7.696, -2.721], [6.157, 1.539, -2.721], [6.157, 4.618, -2.721], [6.157, 7.696, -2.721], [4.618, 7.696, -1.633], [4.618, 1.539, -1.633], [4.618, 4.618, -1.633], [1.539, 7.696, -1.633], [1.539, 1.539, -1.633], [1.539, 4.618, -1.633], [4.618, 0.0, -0.544], [4.618, 3.079, -0.544], [4.618, 6.157, -0.544], [1.539, 0.0, -0.544], [1.539, 3.079, -0.544], [1.539, 6.157, -0.544], [0.0, 6.157, 0.544], [0.0, 0.0, 0.544], [0.0, 3.079, 0.544], [3.079, 6.157, 0.544], [3.079, 0.0, 0.544], [3.079, 3.079, 0.544], [0.0, 7.696, 1.633], [0.0, 1.539, 1.633], [0.0, 4.618, 1.633], [3.079, 7.696, 1.633], [3.079, 1.539, 1.633], [3.079, 4.618, 1.633], [1.539, 4.618, 2.721], [1.539, 7.696, 2.721], [1.539, 1.539, 2.721], [4.618, 4.618, 2.721], [4.618, 7.696, 2.721], [4.618, 1.539, 2.721], [1.539, 6.157, 3.81], [1.539, 0.0, 3.81], [1.539, 3.079, 3.81], [4.618, 6.157, 3.81], [4.618, 0.0, 3.81], [4.618, 3.079, 3.81], [3.079, 3.072, 4.89], [3.079, 6.157, 4.895], [3.079, 0.005, 4.89], [6.158, 3.074, 4.9], [6.157, 6.156, 4.907], [6.158, 0.004, 4.9], [3.081, 7.709, 5.974], [3.081, 4.604, 5.973], [3.081, 1.538, 5.988], [6.158, 7.707, 6.0], [6.158, 4.606, 6.0], [6.159, 1.539, 6.004], [4.603, 7.713, 7.072], [4.603, 4.6, 7.072], [1.558, 7.712, 7.07], [1.559, 4.601, 7.07], [4.611, 1.538, 7.088], [1.552, 1.538, 7.088], [4.589, 6.156, 8.12], [1.574, 6.156, 8.117], [4.604, 3.063, 8.196], [4.604, 0.014, 8.196], [1.56, 0.011, 8.194], [1.56, 3.066, 8.194], [6.161, 6.157, 9.116], [3.08, 6.157, 9.248], [6.163, 3.076, 9.259], [6.163, 0.001, 9.26], [3.081, 0.02, 9.323], [3.081, 3.057, 9.323], [6.16, 7.65, 10.214], [6.16, 4.663, 10.214], [0.005, 1.539, 10.343], [3.081, 4.619, 10.372], [3.081, 7.694, 10.372], [3.075, 1.539, 10.555], [4.712, 4.944, 11.361], [1.457, 7.325, 11.344], [1.457, 4.988, 11.344], [4.711, 7.368, 11.361], [4.769, 1.538, 11.582], [1.374, 1.538, 11.638], [3.077, 3.375, 12.507], [3.077, 8.938, 12.507], [6.132, 3.66, 13.383], [6.132, 8.653, 13.382], [4.644, 6.156, 13.592], [1.88, 6.156, 13.949], [4.505, 1.538, 14.078], [1.816, 1.538, 14.525], [3.91, 3.973, 15.492], [3.911, 8.338, 15.492], [1.316, 3.918, 15.748], [1.316, 8.393, 15.748], [5.945, 6.156, 16.169], [5.751, 1.538, 16.468], [2.68, 6.156, 17.487], [2.698, 1.538, 17.582], [4.215, 3.805, 18.193], [4.214, 8.506, 18.193], [0.677, 3.851, 18.404], [0.677, 8.46, 18.404], [4.896, 6.156, 19.613], [4.889, 1.538, 19.692], [1.389, 6.156, 19.79], [1.301, 1.538, 19.947], [2.901, 3.793, 20.574], [2.9, 8.518, 20.573]]}}, {"contact_face": "(100)", "contact_strains_percent": [5.9, -3.2], "area_angstrom2": 75.8, "formula": "C80Pt20Sc39Si88", "electron_barrier_eV": 0.41, "hole_barrier_eV": 1.81, "interface_energy_J_per_m2": 1.52, "rough_electron_barriers_at_the_semiconductors_upper_and_lower_faces_from_the_field_in_its_middle_eV": [0.73, 0.09], "k_mesh": [4, 4, 1], "largest_force_eV_per_angstrom": 0.072, "relaxation_settled": true, "thickest_mixed_layer_angstrom": 0.0, "contact_atoms": 59, "contact_atoms_over_3.6_angstrom_from_the_semiconductors": 40, "structure_from_the_learned_potential": {"lattice_angstrom": [[6.157, 6.157, 0.0], [-6.157, 6.157, 0.0], [-0.453, -0.639, 39.776]], "species": ["Sc", "Sc", "Pt", "Pt", "Pt", "Pt", "Sc", "Sc", "Sc", "Sc", "Sc", "Sc", "Sc", "Si", "Si", "Si", "Si", "Si", "Si", "Si", "Si", "C", "C", "C", "C", "C", "C", "C", "C", "Si", "Si", "Si", "Si", "Si", "Si", "Si", "Si", "C", "C", "C", "C", "C", "C", "C", "C", "Si", "Si", "Si", "Si", "Si", "Si", "Si", "Si", "C", "C", "C", "C", "C", "C", "C", "C", "Si", "Si", "Si", "Si", "Si", "Si", "Si", "Si", "C", "C", "C", "C", "C", "C", "C", "C", "Si", "Si", "Si", "Si", "Si", "Si", "Si", "Si", "C", "C", "C", "C", "C", "C", "C", "C", "Si", "Si", "Si", "Si", "Si", "Si", "Si", "Si", "C", "C", "C", "C", "C", "C", "C", "C", "Si", "Si", "Si", "Si", "Si", "Si", "Si", "Si", "C", "C", "C", "C", "C", "C", "C", "C", "Si", "Si", "Si", "Si", "Si", "Si", "Si", "Si", "C", "C", "C", "C", "C", "C", "C", "C", "Si", "Si", "Si", "Si", "Si", "Si", "Si", "Si", "C", "C", "C", "C", "C", "C", "C", "C", "Si", "Si", "Si", "Si", "Si", "Si", "Si", "Si", "C", "C", "C", "C", "C", "C", "C", "C", "Si", "Si", "Si", "Si", "Si", "Si", "Si", "Si", "Pt", "Pt", "Pt", "Pt", "Sc", "Sc", "Sc", "Sc", "Sc", "Sc", "Sc", "Sc", "Pt", "Pt", "Pt", "Pt", "Sc", "Sc", "Sc", "Sc", "Sc", "Sc", "Sc", "Sc", "Pt", "Pt", "Pt", "Pt", "Sc", "Sc", "Sc", "Sc", "Sc", "Sc", "Sc", "Sc", "Pt", "Pt", "Pt", "Pt", "Sc", "Sc", "Sc", "Sc", "Sc", "Sc"], "cartesian_positions_angstrom": [[-1.167, 4.857, -14.693], [1.697, 1.71, -14.601], [5.974, 5.945, -13.982], [2.926, 9.165, -13.962], [-1.667, 7.455, -13.848], [1.392, 4.491, -13.831], [3.285, 6.75, -12.88], [0.411, 9.378, -12.633], [-3.242, 5.456, -12.602], [3.266, 3.225, -12.428], [-0.262, 3.015, -12.109], [0.023, 6.183, -11.92], [-0.005, 12.306, -11.392], [1.811, 7.711, -10.394], [-4.318, 7.792, -10.36], [-1.773, 7.761, -10.355], [1.787, 4.576, -10.351], [4.255, 7.707, -10.343], [-1.825, 4.645, -10.337], [-4.317, 4.566, -10.303], [4.342, 4.544, -10.294], [1.534, 6.156, -9.302], [-4.628, 6.18, -9.299], [-1.54, 6.19, -9.279], [4.621, 6.15, -9.286], [-1.56, 3.091, -9.284], [1.569, 9.211, -9.249], [1.559, 3.095, -9.205], [-1.559, 9.225, -9.183], [0.002, 6.165, -8.196], [-0.01, 3.084, -8.196], [0.014, 9.23, -8.184], [-0.0, 0.011, -8.183], [-3.087, 6.176, -8.165], [3.072, 6.154, -8.167], [-3.074, 3.079, -8.139], [3.076, 3.081, -8.094], [-0.009, 4.625, -7.109], [0.008, 10.783, -7.107], [-0.009, 1.544, -7.104], [0.007, 7.692, -7.097], [-3.079, 4.631, -7.086], [3.083, 7.69, -7.081], [3.076, 4.637, -7.064], [-3.086, 7.687, -7.058], [-1.536, 4.624, -5.992], [-4.62, 4.623, -5.99], [-1.531, 10.782, -5.988], [1.537, 7.694, -5.988], [1.528, 4.625, -5.988], [-1.532, 7.692, -5.986], [-1.537, 1.538, -5.988], [1.528, 1.538, -5.984], [-1.538, 3.081, -4.909], [-1.536, 6.157, -4.902], [-4.623, 6.158, -4.902], [1.534, 3.082, -4.906], [1.536, 6.159, -4.902], [1.538, 9.237, -4.908], [-1.536, 9.238, -4.908], [4.622, 6.16, -4.902], [0.0, 0.0, -3.81], [0.0, 3.079, -3.81], [-3.079, 3.079, -3.81], [-3.079, 6.157, -3.81], [3.079, 3.079, -3.81], [3.079, 6.157, -3.81], [0.0, 6.157, -3.81], [0.0, 9.236, -3.81], [0.0, 1.539, -2.721], [0.0, 4.618, -2.721], [-3.079, 4.618, -2.721], [-3.079, 7.696, -2.721], [3.079, 4.618, -2.721], [3.079, 7.696, -2.721], [0.0, 7.696, -2.721], [0.0, 10.775, -2.721], [1.539, 10.775, -1.633], [1.539, 1.539, -1.633], [4.618, 7.696, -1.633], [-1.539, 4.618, -1.633], [-1.539, 7.696, -1.633], [4.618, 4.618, -1.633], [1.539, 4.618, -1.633], [1.539, 7.696, -1.633], [-4.618, 6.157, -0.544], [1.539, 3.079, -0.544], [-1.539, 3.079, -0.544], [-1.539, 6.157, -0.544], [-1.539, 9.236, -0.544], [4.618, 6.157, -0.544], [1.539, 6.157, -0.544], [1.539, 9.236, -0.544], [-3.079, 3.079, 0.544], [-3.079, 6.157, 0.544], [0.0, 0.0, 0.544], [0.0, 3.079, 0.544], [0.0, 6.157, 0.544], [0.0, 9.236, 0.544], [3.079, 3.079, 0.544], [3.079, 6.157, 0.544], [-3.079, 4.618, 1.633], [-3.079, 7.696, 1.633], [0.0, 1.539, 1.633], [0.0, 4.618, 1.633], [0.0, 7.696, 1.633], [0.0, 10.775, 1.633], [3.079, 4.618, 1.633], [3.079, 7.696, 1.633], [4.618, 7.696, 2.721], [-1.539, 4.618, 2.721], [-4.618, 4.618, 2.721], [1.539, 1.539, 2.721], [1.539, 4.618, 2.721], [1.539, 7.696, 2.721], [-1.539, 7.696, 2.721], [4.618, 4.618, 2.721], [-1.539, 3.079, 3.81], [-1.539, 6.157, 3.81], [-4.618, 6.157, 3.81], [1.539, 3.079, 3.81], [1.539, 6.157, 3.81], [1.539, 9.236, 3.81], [-1.539, 9.236, 3.81], [4.618, 6.157, 3.81], [0.001, -0.002, 4.899], [-0.0, 3.078, 4.898], [-3.078, 3.077, 4.899], [-3.079, 6.157, 4.898], [3.078, 3.077, 4.898], [3.08, 6.154, 4.898], [-0.001, 6.156, 4.898], [0.002, 9.232, 4.898], [3.084, 7.692, 5.99], [-3.083, 7.696, 5.99], [0.001, 1.539, 5.989], [-0.005, 4.618, 5.99], [-3.078, 4.618, 5.989], [0.005, 10.77, 5.989], [3.078, 4.614, 5.991], [-0.001, 7.693, 5.992], [1.533, 4.614, 7.074], [1.545, 7.685, 7.074], [-1.533, 10.763, 7.074], [-1.546, 7.693, 7.076], [-1.533, 1.54, 7.079], [-4.612, 4.619, 7.079], [1.536, 1.537, 7.082], [-1.543, 4.615, 7.083], [4.64, 6.147, 8.156], [1.561, 9.226, 8.155], [1.523, 3.083, 8.172], [-1.556, 6.161, 8.172], [1.534, 6.144, 8.178], [-1.544, 9.223, 8.179], [-1.536, 3.08, 8.185], [-4.615, 6.158, 8.184], [3.111, 6.136, 9.224], [0.033, 9.215, 9.224], [-0.032, 6.147, 9.256], [3.047, 3.069, 9.257], [-3.076, 3.082, 9.269], [0.002, 0.004, 9.269], [-0.002, 3.084, 9.283], [-3.082, 6.162, 9.284], [3.11, 7.657, 10.305], [0.032, 10.736, 10.305], [0.008, 7.691, 10.343], [3.087, 4.613, 10.345], [-0.058, 4.63, 10.375], [0.005, 1.547, 10.378], [-3.074, 4.625, 10.38], [-3.137, 7.708, 10.376], [1.514, 4.842, 11.371], [-1.564, 7.922, 11.371], [1.572, 7.412, 11.379], [-1.505, 10.492, 11.38], [-1.542, 1.625, 11.485], [-4.622, 4.699, 11.486], [-1.581, 4.568, 11.59], [1.496, 1.494, 11.59], [5.627, 5.814, 13.045], [2.539, 8.887, 13.048], [-1.807, 6.488, 13.197], [1.27, 3.411, 13.2], [3.029, 6.016, 13.456], [-0.052, 9.095, 13.46], [-0.907, 2.251, 14.226], [-3.974, 5.321, 14.228], [-2.978, 8.698, 14.542], [0.1, 5.621, 14.544], [-0.758, 11.487, 15.591], [2.318, 8.403, 15.597], [-1.787, 4.151, 16.091], [-4.863, 7.229, 16.08], [2.73, 5.73, 16.139], [-0.347, 8.814, 16.146], [0.823, 3.624, 16.722], [-2.248, 6.707, 16.727], [4.414, 7.361, 17.726], [1.341, 10.448, 17.715], [0.761, 6.704, 17.804], [-2.328, 9.802, 17.799], [-1.734, 4.209, 18.732], [-4.815, 7.291, 18.714], [2.394, 8.374, 19.295], [-0.685, 11.463, 19.303], [0.899, 3.758, 19.428], [-2.191, 6.829, 19.425], [2.864, 5.748, 20.05], [-0.208, 8.839, 20.007], [-0.752, 2.101, 20.961], [-3.872, 5.183, 20.951], [-0.168, 5.807, 21.06], [-3.233, 8.854, 21.042], [2.339, 8.289, 21.985], [-0.758, 11.369, 22.001], [-1.805, 4.137, 22.478], [-4.911, 7.21, 22.535], [2.785, 5.684, 22.722], [-0.32, 8.715, 22.661], [0.891, 3.71, 23.284], [-2.299, 6.774, 23.297], [4.388, 7.281, 24.266], [1.292, 10.307, 24.218], [0.735, 6.795, 24.451], [-2.244, 9.822, 24.443]]}, "structure_relaxed_in_r2scan": {"lattice_angstrom": [[6.157, 6.157, 0.0], [-6.157, 6.157, 0.0], [-0.506, -0.651, 39.787]], "species": ["Sc", "Sc", "Pt", "Pt", "Pt", "Pt", "Sc", "Sc", "Sc", "Sc", "Sc", "Sc", "Sc", "Si", "Si", "Si", "Si", "Si", "Si", "Si", "Si", "C", "C", "C", "C", "C", "C", "C", "C", "Si", "Si", "Si", "Si", "Si", "Si", "Si", "Si", "C", "C", "C", "C", "C", "C", "C", "C", "Si", "Si", "Si", "Si", "Si", "Si", "Si", "Si", "C", "C", "C", "C", "C", "C", "C", "C", "Si", "Si", "Si", "Si", "Si", "Si", "Si", "Si", "C", "C", "C", "C", "C", "C", "C", "C", "Si", "Si", "Si", "Si", "Si", "Si", "Si", "Si", "C", "C", "C", "C", "C", "C", "C", "C", "Si", "Si", "Si", "Si", "Si", "Si", "Si", "Si", "C", "C", "C", "C", "C", "C", "C", "C", "Si", "Si", "Si", "Si", "Si", "Si", "Si", "Si", "C", "C", "C", "C", "C", "C", "C", "C", "Si", "Si", "Si", "Si", "Si", "Si", "Si", "Si", "C", "C", "C", "C", "C", "C", "C", "C", "Si", "Si", "Si", "Si", "Si", "Si", "Si", "Si", "C", "C", "C", "C", "C", "C", "C", "C", "Si", "Si", "Si", "Si", "Si", "Si", "Si", "Si", "C", "C", "C", "C", "C", "C", "C", "C", "Si", "Si", "Si", "Si", "Si", "Si", "Si", "Si", "Pt", "Pt", "Pt", "Pt", "Sc", "Sc", "Sc", "Sc", "Sc", "Sc", "Sc", "Sc", "Pt", "Pt", "Pt", "Pt", "Sc", "Sc", "Sc", "Sc", "Sc", "Sc", "Sc", "Sc", "Pt", "Pt", "Pt", "Pt", "Sc", "Sc", "Sc", "Sc", "Sc", "Sc", "Sc", "Sc", "Pt", "Pt", "Pt", "Pt", "Sc", "Sc", "Sc", "Sc", "Sc", "Sc"], "cartesian_positions_angstrom": [[-1.236, 4.881, -14.659], [1.689, 1.737, -14.592], [5.963, 5.998, -13.956], [2.907, 9.236, -13.977], [-1.641, 7.517, -13.818], [1.384, 4.582, -13.854], [3.355, 6.885, -12.904], [0.415, 9.488, -12.738], [-3.292, 5.592, -12.583], [3.293, 3.343, -12.478], [-0.18, 3.015, -12.167], [0.077, 6.209, -12.024], [-0.048, 12.297, -11.357], [1.79, 7.704, -10.411], [-4.311, 7.798, -10.367], [-1.763, 7.758, -10.36], [1.759, 4.553, -10.352], [4.262, 7.728, -10.346], [-1.77, 4.652, -10.381], [-4.326, 4.547, -10.334], [4.344, 4.506, -10.283], [1.544, 6.146, -9.297], [-4.623, 6.166, -9.312], [-1.545, 6.18, -9.276], [4.614, 6.146, -9.294], [-1.568, 3.099, -9.273], [1.576, 9.208, -9.242], [1.563, 3.08, -9.184], [-1.564, 9.207, -9.156], [0.005, 6.157, -8.204], [-0.01, 3.078, -8.193], [0.016, 9.223, -8.181], [-0.001, 0.004, -8.19], [-3.086, 6.167, -8.172], [3.073, 6.149, -8.174], [-3.076, 3.078, -8.131], [3.075, 3.069, -8.08], [-0.008, 4.62, -7.101], [0.01, 10.777, -7.101], [-0.01, 1.537, -7.098], [0.012, 7.685, -7.091], [-3.082, 4.628, -7.076], [3.086, 7.684, -7.075], [3.079, 4.633, -7.054], [-3.088, 7.674, -7.047], [-1.536, 4.623, -5.993], [-4.621, 4.622, -5.989], [-1.529, 10.78, -5.988], [1.539, 7.69, -5.989], [1.528, 4.623, -5.989], [-1.529, 7.686, -5.988], [-1.536, 1.533, -5.988], [1.526, 1.532, -5.983], [-1.538, 3.079, -4.907], [-1.535, 6.154, -4.898], [-4.624, 6.155, -4.897], [1.534, 3.079, -4.905], [1.536, 6.157, -4.898], [1.539, 9.235, -4.906], [-1.535, 9.234, -4.907], [4.623, 6.157, -4.898], [0.0, 0.0, -3.81], [0.0, 3.079, -3.81], [-3.079, 3.079, -3.81], [-3.079, 6.157, -3.81], [3.079, 3.079, -3.81], [3.079, 6.157, -3.81], [0.0, 6.157, -3.81], [0.0, 9.236, -3.81], [0.0, 1.539, -2.721], [0.0, 4.618, -2.721], [-3.079, 4.618, -2.721], [-3.079, 7.696, -2.721], [3.079, 4.618, -2.721], [3.079, 7.696, -2.721], [0.0, 7.696, -2.721], [0.0, 10.775, -2.721], [1.539, 10.775, -1.633], [1.539, 1.539, -1.633], [4.618, 7.696, -1.633], [-1.539, 4.618, -1.633], [-1.539, 7.696, -1.633], [4.618, 4.618, -1.633], [1.539, 4.618, -1.633], [1.539, 7.696, -1.633], [-4.618, 6.157, -0.544], [1.539, 3.079, -0.544], [-1.539, 3.079, -0.544], [-1.539, 6.157, -0.544], [-1.539, 9.236, -0.544], [4.618, 6.157, -0.544], [1.539, 6.157, -0.544], [1.539, 9.236, -0.544], [-3.079, 3.079, 0.544], [-3.079, 6.157, 0.544], [0.0, 0.0, 0.544], [0.0, 3.079, 0.544], [0.0, 6.157, 0.544], [0.0, 9.236, 0.544], [3.079, 3.079, 0.544], [3.079, 6.157, 0.544], [-3.079, 4.618, 1.633], [-3.079, 7.696, 1.633], [0.0, 1.539, 1.633], [0.0, 4.618, 1.633], [0.0, 7.696, 1.633], [0.0, 10.775, 1.633], [3.079, 4.618, 1.633], [3.079, 7.696, 1.633], [4.618, 7.696, 2.721], [-1.539, 4.618, 2.721], [-4.618, 4.618, 2.721], [1.539, 1.539, 2.721], [1.539, 4.618, 2.721], [1.539, 7.696, 2.721], [-1.539, 7.696, 2.721], [4.618, 4.618, 2.721], [-1.539, 3.079, 3.81], [-1.539, 6.157, 3.81], [-4.618, 6.157, 3.81], [1.539, 3.079, 3.81], [1.539, 6.157, 3.81], [1.539, 9.236, 3.81], [-1.539, 9.236, 3.81], [4.618, 6.157, 3.81], [0.002, -0.001, 4.902], [0.003, 3.078, 4.901], [-3.076, 3.078, 4.902], [-3.076, 6.157, 4.901], [3.08, 3.078, 4.901], [3.083, 6.156, 4.901], [0.002, 6.156, 4.901], [0.004, 9.234, 4.901], [3.092, 7.694, 5.987], [-3.074, 7.696, 5.986], [0.01, 1.539, 5.986], [0.004, 4.618, 5.986], [-3.068, 4.617, 5.986], [0.013, 10.772, 5.987], [3.087, 4.616, 5.987], [0.008, 7.694, 5.988], [1.545, 4.615, 7.075], [1.555, 7.69, 7.075], [-1.524, 10.769, 7.075], [-1.534, 7.693, 7.075], [-1.522, 1.544, 7.08], [-4.6, 4.623, 7.08], [1.546, 1.534, 7.083], [-1.532, 4.612, 7.083], [4.655, 6.156, 8.149], [1.577, 9.234, 8.148], [1.535, 3.078, 8.158], [-1.544, 6.156, 8.157], [1.552, 6.149, 8.165], [-1.527, 9.228, 8.165], [-1.52, 3.077, 8.182], [-4.598, 6.156, 8.182], [3.128, 6.15, 9.222], [0.049, 9.229, 9.22], [-0.016, 6.143, 9.234], [3.064, 3.065, 9.236], [-3.059, 3.085, 9.275], [0.02, 0.007, 9.274], [0.019, 3.078, 9.289], [-3.059, 6.156, 9.29], [3.125, 7.676, 10.316], [0.047, 10.755, 10.316], [0.024, 7.689, 10.288], [3.103, 4.611, 10.292], [-0.025, 4.632, 10.36], [0.036, 1.535, 10.384], [-3.044, 4.614, 10.384], [-3.103, 7.711, 10.36], [1.556, 4.835, 11.344], [-1.521, 7.914, 11.343], [1.558, 7.443, 11.357], [-1.517, 10.523, 11.359], [-1.518, 1.633, 11.475], [-4.597, 4.707, 11.475], [-1.529, 4.562, 11.594], [1.55, 1.485, 11.594], [5.305, 5.865, 13.099], [2.217, 8.937, 13.097], [-1.896, 6.56, 13.22], [1.178, 3.478, 13.222], [2.789, 6.036, 13.511], [-0.298, 9.115, 13.516], [-1.165, 2.415, 14.094], [-4.223, 5.474, 14.097], [-3.221, 8.643, 14.634], [-0.138, 5.573, 14.633], [-1.014, 11.423, 15.64], [2.058, 8.338, 15.634], [-2.064, 3.944, 16.25], [-5.127, 7.03, 16.225], [2.493, 5.679, 16.2], [-0.582, 8.761, 16.209], [0.608, 3.533, 16.685], [-2.457, 6.611, 16.687], [4.3, 7.439, 17.71], [1.242, 10.518, 17.699], [0.613, 6.695, 17.886], [-2.479, 9.782, 17.879], [-1.769, 4.292, 18.819], [-4.86, 7.365, 18.804], [2.367, 8.488, 19.334], [-0.721, 11.562, 19.309], [0.903, 3.876, 19.379], [-2.178, 6.95, 19.379], [2.844, 5.841, 20.03], [-0.229, 8.934, 19.997], [-0.815, 2.16, 20.976], [-3.892, 5.245, 20.976], [-0.221, 5.856, 21.114], [-3.304, 8.895, 21.092], [2.24, 8.308, 22.0], [-0.834, 11.388, 21.979], [-1.892, 4.138, 22.524], [-5.012, 7.208, 22.559], [2.666, 5.651, 22.666], [-0.456, 8.682, 22.623], [0.757, 3.686, 23.316], [-2.39, 6.766, 23.347], [4.303, 7.287, 24.218], [1.157, 10.303, 24.235], [0.706, 6.794, 24.44], [-2.329, 9.881, 24.408]]}}], "notes_on_the_results": {"notes": ["at electron barriers under 0.02 eV the Fermi level is inside r²SCAN's own conduction band, whose electrons may hold the barrier up", "the search could add or remove atoms at the chemical potentials given, as if from a reservoir, and the interface energy includes what that gained; had the two crystals been their only source, with pure elements left over, the same cells would give 1.74 J/m², or less if those elements reacted in turn"]}, "run_times": ["structure search with the learned potential PET-MAD, 3 runs (156 to 227 atoms): 589 to 704 s each on 16 vCPUs (Intel Xeon).", "r²SCAN relaxation in our DFT code, 3 runs (156 to 227 atoms): 113 to 351 s each on 16 vCPUs (AMD EPYC).", "r²SCAN single point in our DFT code (156 atoms): 366 s on 16 vCPUs (AMD EPYC).", "r²SCAN single point in our DFT code, 2 runs (165 to 227 atoms): 139 to 919 s each on 16 vCPUs (AMD EPYC)."]}